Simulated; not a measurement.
{"formula": "CeIrSi2", "space_group": "Cmcm", "property": "magnetic ordering temperature, exchange couplings and magnons", "method": {"name": "r²SCAN linear response, with a classical Monte Carlo", "program": "The DFT code and UppASD 6.0.2"}, "notes": ["The spins are turned slightly, with all the electrons free to relax, and the energy is mapped on E = −Σ J e·e over pairs of unit vectors, so a positive J favours parallel spins.", "The response is on a k-mesh of 768 points, with 92 empty bands and a smearing of 0.1 eV.", "The Curie–Weiss temperature is much rougher than an ordering temperature, and can have the wrong sign where couplings compete.", "The remaining notes are on the crystal's structure and ground state.", "r²SCAN leaves the 4f electron of trivalent Ce at the Fermi level, which can make an insulator a metal. A partly filled 4f shell has several states in r²SCAN, and a calculation can end in one that is up to 0.1 eV per atom above the lowest.", "r²SCAN can give a metal moments that are too large, or that the real one lacks, and can choose the wrong order."], "caution": "Some of these results are doubtful; see the notes after them.", "structure": {"cell": {"a": 4.221, "b": 16.814, "c": 4.188}, "sites": [["Ce", "4c", 0, 0.1068, 0.25], ["Ir", "4c", 0, 0.3222, 0.25], ["Si", "4c", 0, 0.4625, 0.25], ["Si", "4c", 0, 0.7503, 0.25]], "relaxed_in": "r²SCAN", "starting_structure": "a calculated one from the Materials Project"}, "values": {"neel_temperature_K": null}, "ground_state": {"method": "r²SCAN", "program": "dft", "energy_above_hull_meV_per_atom": 8, "magnetic_order": "antiferromagnetic"}, "notes_on_the_results": {"notes": ["Because of the f moments of Ce, none of the figures below is given as a value.", "In this calculation it is a metal. Its spins are Ce 0.76 μB, with what they induce around them. Spin–orbit coupling is left out, and the functional describes the f moments of Ce badly, so what follows may be far from the truth.", "The chief couplings in meV, each with the first atom's number of such neighbours and how their spins lie: Ce–Ce −0.18 (2 at 4.16 Å, opposed), −3.74 (1 at 4.19 Å, parallel), +0.67 (1 at 4.19 Å, parallel), −2.75 (1 at 4.22 Å, parallel), +2.08 (1 at 4.22 Å, parallel), −0.17 (4 at 5.66 Å, opposed), +0.28 (4 at 5.92 Å, opposed), +0.92 (2 at 5.95 Å, parallel), +0.39 (2 at 5.95 Å, parallel), −1.03 (2 at 8.67 Å, parallel), −0.11 (2 at 8.67 Å, parallel). They are chosen by strength, number and nearness, and the strongest left out is Ce–Ce +0.25 (4 at 8.38 Å, opposed), +0.18 (1 at 8.38 Å, parallel), +0.04 (1 at 8.38 Å, parallel).", "All of one atom's couplings add up to: Ce −3.25 meV. In such a sum each counts as positive where it favours this order. The model fades them out between 7 and 14 Å, and each sum is of the faded ones, though the chief couplings are given whole. Pairs that the crystal's symmetry relates have different couplings in this order, which no Heisenberg model on a rigid lattice would give. The couplings are therefore averaged, and then add up to: Ce −3.25 meV. In the model, parallel spins lie 0.11 meV per spin below this order, with the structure held.", "Cooled in UppASD, the model ends in a spiral or canted state, 5.0 meV per spin below this order. In that state the Ce–Ce pairs at 4.19 Å that are parallel in this order have a mean cosine of −0.98, and the Ce–Ce pairs at 8.67 Å that are parallel in this order have a mean cosine of −0.10. That is for the averaged couplings. With those that were calculated, a small turn lowers this order's energy markedly, so a canted state or another order may lie lower.", "In a classical Monte Carlo (UppASD) the cooled state orders at 15 K, against 26 K in mean field. That state isn't the collinear order that was calculated. Couplings from small turns may not hold so far from the calculated order, so they suggest only that turning some spins would lower it. Moments this small change their size as they turn, which the model leaves out, so the temperatures may be wrong by a factor of two or more. The Curie–Weiss temperature is −12 K.", "The remaining notes are on the crystal's structure and ground state.", "A further run with spin–orbit coupling ended with markedly other moments than the ground state's, which may or may not be the coupling's doing."]}, "run_times": {"this_property": ["r²SCAN single point (8 atoms, 100 k-points, spin-polarised, light settings): 98 s on 4 vCPUs (AMD EPYC).", "r²SCAN single point with exchange couplings (8 atoms, 768 k-points, spin-polarised): 19 min on 16 vCPUs (AMD EPYC).", "UppASD, classical Heisenberg Monte Carlo temperature scan with the model's ground state (2 spins and 160 couplings per cell, supercells of some thousands of spins): 41 s on 16 vCPUs (Intel Xeon).", "Together these used 5.4 vCPU-hours."]}}